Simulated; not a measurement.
{"formula": "Y6SnAs2Se3", "space_group": "C2/m", "property": "Bader charges", "method": {"name": "r²SCAN+rVV10, with Bader's analysis of the density", "program": "our DFT code", "known_error": "In our tests on over 100 crystals, our DFT code's and VASP's mean charges of an element differed by 0.01 e in the median, and by about 0.3 e at most, in perchlorates, where our DFT code's match a calculation with all the electrons."}, "notes": ["Sites are numbered by element in the order of the structure's list, and are given only where an element's atoms differ by 0.05 e or more.", "A Bader charge is not an oxidation state: in a salt it's usually smaller, and in an alloy it also counts how the atoms share the space.", "Our own script averages the atoms' charges, and gives any maximum of the density on a bond between two like atoms of a non-metal or metalloid to those atoms.", "Electrons between the atoms, as in an electride, count as an atom's unless the density has a maximum there.", "The values leave out spin–orbit coupling."], "values": {"mean_charges_e": {"Y": 1.75, "Sn": -1.95, "As": -1.96, "Se": -1.54}, "charges_of_unlike_sites_e": {"Y1": 1.75, "Y2": 1.78, "Y3": 1.71}, "mean_basin_volumes_Å3": {"Y": 16.1, "Sn": 38.6, "As": 33.5, "Se": 32.9}}, "structure": {"cell": {"a": 18.031, "b": 4.134, "c": 8.292, "beta": 103.2}, "sites": [["Y", "4i", 0.1684, 0, 0.0937], ["Y", "4i", 0.1703, 0, 0.5766], ["Y", "4i", 0.497, 0, 0.7441], ["Sn", "2a", 0, 0, 0], ["As", "4i", 0.3323, 0, 0.6645], ["Se", "2c", 0, 0, 0.5], ["Se", "4i", 0.3334, 0, 0.1681]], "relaxed_in": "r²SCAN+rVV10", "starting_structure": "a calculated one from the Alexandria database"}, "ground_state": {"method": "r²SCAN+rVV10", "program": "our DFT code", "energy_above_hull_meV_per_atom": 17, "magnetic_order": "none"}, "run_times": {"this_property": ["Our DFT code, r²SCAN+rVV10 single point with Bader charges (12 atoms, 288 k-points): 21 s on 16 vCPUs (AMD EPYC)."]}}